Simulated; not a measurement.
{"material": "monolayer α-In₂Se₃ (octahedral In down) on Mo(111)", "family": "contacts to monolayer semiconductors", "design": {"channel": "octa-down-In2Se3", "contact": "Mo", "face": "(111)"}, "system": "monolayer α-In₂Se₃ (octahedral In down) on Mo(111)", "channel": "α-In₂Se₃ (octahedral In down)", "contact": "Mo", "contact_structure": "bcc", "contact_face": "(111)", "method": "One unstrained sheet on a slab of the contact, relaxed in r²SCAN+rVV10 by our DFT code, with 0.1 eV of Gaussian smearing, from a structure that the learned potential PET-MAD had chosen and relaxed. The free sheet's HSE06 band edges, with spin–orbit shifts from r²SCAN in VASP, are placed by the electrostatic potential at the sheet's innermost atoms. The values are the cells' weighted mean.", "check_against_measurements": {"summary": "Against published spectra of 18 monolayers on clean conductors (such as those of Bruix et al.), hole barriers were 0.20 eV off (root mean square, and 0.64 at worst), and the change from one channel to another 0.13 eV off, while three monolayer transistors' electron barriers (Xing et al. and Liu et al.) were 0.16 to 0.63 eV under the calculated ones. The change from one contact to another is much less sure: in those spectra it was 0.23 eV off, no better than predicting no change (0.20), and in devices, mostly of thicker flakes that were calculated as one sheet, it was 0.34 eV off against 0.42, a gain that rests on one laboratory's series, with only 5 of 14 large calculated changes measured at half their size or more. One more measured contact gave no result, as its relaxation didn't settle. A later comparison, with one spectrum each of MoSSe, WSSe, PtTe₂, phosphorene, arsenene and PbI₂ (such as that of Sakano et al.), was worse: their hole barriers were 0.38 eV off (0.73 for phosphorene), and a change of channel 0.41 eV, against 0.73 for predicting none. Beyond those, only the dichalcogenides of Mo and W, PtSe₂, InSe and GaSe were compared. The other properties, the metallic compounds and most of the other contacts weren't.", "properties": {"electron barrier": {"bar": "missed, with an error of 0.23 eV in a change of contact in spectra, against 0.20 for predicting no change, though it met the bar in devices and, over all the spectra, for a change of channel", "least_change_taken_as_resolved": "0.45 eV"}, "hole barrier": {"bar": "missed, with an error of 0.23 eV in a change of contact in spectra, against 0.20 for predicting no change, though it met the bar in devices and, over all the spectra, for a change of channel", "least_change_taken_as_resolved": "0.45 eV"}}, "failed": {"a barrier's change between two contacts, against spectra": "an error in a change of 0.23 eV, against a bar of 0.40 and 0.20 for predicting no change, though it beat that against devices"}}, "limits": "This is an ideal, clean and static contact to an undoped sheet, unlike a metal that is evaporated straight onto one. The free sheet's edges are moved rigidly, which leaves out the contact's screening of the gap and the mixing of their states. Barriers read from transistors can be far lower. Only pure Fe, Co and Ni have spin, and no charge density wave is looked for. The sheet can shift one thin slab's work function by up to about 0.3 eV.", "notes": ["a spacing that is marked as unreliable counted the atoms within 0.9 Å of the sheet's lowest, and the one beside it is of its whole lowest plane", "its edges are moved with the potential at its middle, so once carriers enter a band that lies on one side, the barriers can be off by about 0.3 eV"], "caution": "Some of these results are doubtful; see the notes after them.", "definitions": "The electron barrier is the sheet's conduction edge less the Fermi level, and the hole barrier the Fermi level less its valence edge. The spacing is between the two facing planes of atoms. The work of separation parts the two without letting either relax.", "free_sheet": {"structure": "α", "lattice_A": [4.028, 4.028], "ionisation_energy_eV": 6.893, "electron_affinity_eV": 5.355}, "values": {"electron_barrier_eV": 0.116, "hole_barrier_eV": 1.422, "work_function_of_slab_underside_eV": 4.127, "vacuum_level_change_on_adding_sheet_eV": 0.294, "rigid_work_of_separation_J_per_m2": 5.113, "spacing_between_outer_planes_A": 1.349}, "cells": [{"contact_thickness": "9 planes", "contact_strains": [0.0273, 0.0273], "area_A2": 126.45, "weight": 0.5, "values": {"electron_barrier_eV": 0.061, "hole_barrier_eV": 1.477, "work_function_of_slab_underside_eV": 4.099, "vacuum_level_change_on_adding_sheet_eV": 0.425, "rigid_work_of_separation_J_per_m2": 4.881, "spacing_between_outer_planes_A": 1.397}, "largest_force_eV_per_A": 0.04, "structure_from_learned_potential": {"cell_A": [[12.083, 0.0, 0.0], [-6.042, 10.465, 0.0], [0.0, 0.0, 29.87]], "symbols": ["Se", "In", "Se", "In", "Se", "Se", "In", "Se", "In", "Se", "Se", "In", "Se", "In", "Se", "Se", "In", "Se", "In", "Se", "Se", "In", "Se", "In", "Se", "Se", "In", "Se", "In", "Se", "Se", "In", "Se", "In", "Se", "Se", "In", "Se", "In", "Se", "Se", "In", "Se", "In", "Se", "Mo", "Mo", "Mo", "Mo", "Mo", "Mo", "Mo", "Mo", "Mo", "Mo", "Mo", "Mo", "Mo", "Mo", "Mo", "Mo", "Mo", "Mo", "Mo", "Mo", "Mo", "Mo", "Mo", "Mo", "Mo", "Mo", "Mo", "Mo", "Mo", "Mo", "Mo", "Mo", "Mo", "Mo", "Mo", "Mo", "Mo", "Mo", "Mo", "Mo", "Mo", "Mo", "Mo", "Mo", "Mo", "Mo", "Mo", "Mo", "Mo", "Mo", "Mo", "Mo", "Mo", "Mo", "Mo", "Mo", "Mo", "Mo", "Mo", "Mo", "Mo", "Mo", "Mo"], "positions_A": [[0.585, 3.968, 22.576], [0.697, 6.338, 21.472], [1.376, 6.734, 19.072], [2.892, 4.851, 17.747], [0.646, 4.572, 16.25], [-1.437, 7.457, 22.432], [-1.284, 9.849, 21.264], [-1.223, 9.44, 18.759], [3.838, 8.722, 18.188], [-0.547, 8.329, 15.098], [-3.418, 10.87, 22.431], [-3.445, 13.262, 21.4], [-3.317, 12.918, 18.851], [-0.914, 11.349, 16.732], [-3.969, 11.406, 14.969], [4.617, 3.95, 22.605], [4.666, 6.244, 21.359], [4.952, 6.283, 18.795], [6.764, 4.127, 15.247], [4.149, 3.88, 15.35], [2.759, 7.35, 22.815], [2.656, 9.792, 21.905], [2.601, 10.574, 19.542], [3.906, 9.601, 15.564], [2.881, 6.935, 14.67], [0.492, 10.974, 22.87], [0.607, 13.155, 21.395], [0.155, 13.276, 18.91], [2.291, 14.246, 17.67], [1.612, 11.227, 15.295], [8.59, 4.082, 22.499], [8.777, 6.269, 20.97], [8.772, 6.351, 18.401], [11.404, 6.784, 17.408], [9.733, 5.154, 14.636], [6.787, 7.491, 22.243], [6.592, 9.876, 21.14], [6.389, 9.907, 18.59], [8.616, 9.043, 16.918], [6.743, 7.911, 14.675], [4.856, 10.942, 22.861], [4.523, 13.148, 21.508], [4.639, 13.88, 19.058], [6.388, 12.5, 17.56], [4.801, 12.216, 15.298], [-0.003, -0.033, 13.757], [4.294, 1.588, 13.8], [0.873, 4.473, 13.712], [-2.661, 7.591, 13.733], [8.794, 2.763, 13.856], [5.141, 5.962, 13.773], [1.645, 9.019, 13.762], [4.301, 8.506, 12.993], [-3.417, 9.959, 12.938], [-0.78, 2.508, 12.921], [7.73, 5.468, 12.982], [6.847, 1.033, 12.939], [3.41, 3.967, 12.92], [0.004, 6.935, 12.985], [2.589, 6.478, 12.133], [6.905, 7.973, 12.133], [9.494, 0.498, 12.133], [6.042, 3.488, 12.133], [-0.863, 9.468, 12.133], [1.726, 1.993, 12.133], [-1.726, 4.983, 12.133], [0.863, 4.485, 11.211], [5.179, 5.98, 11.211], [1.726, 8.97, 11.211], [4.316, 1.495, 11.211], [-2.589, 7.475, 11.211], [-6.042, 10.465, 11.211], [8.631, 2.99, 11.211], [-0.863, 2.492, 10.304], [3.452, 3.986, 10.304], [0.0, 6.976, 10.304], [-3.452, 9.966, 10.304], [7.768, 5.482, 10.304], [4.316, 8.471, 10.304], [6.905, 0.997, 10.304], [9.494, 0.498, 9.402], [1.726, 1.993, 9.402], [-1.726, 4.983, 9.402], [6.905, 7.973, 9.402], [6.042, 3.488, 9.402], [2.589, 6.478, 9.402], [-0.863, 9.468, 9.402], [1.726, 8.97, 8.408], [0.0, 0.0, 8.408], [8.631, 2.99, 8.408], [5.179, 5.98, 8.408], [4.316, 1.495, 8.408], [0.863, 4.485, 8.408], [-2.589, 7.475, 8.408], [0.0, 6.976, 7.722], [4.316, 8.471, 7.722], [6.905, 0.997, 7.722], [3.452, 3.986, 7.722], [-3.452, 9.966, 7.722], [-0.863, 2.492, 7.722], [7.768, 5.482, 7.722], [-1.726, 4.983, 7.0], [2.589, 6.478, 7.0], [-0.863, 9.468, 7.0], [1.726, 1.993, 7.0], [6.905, 7.973, 7.0], [9.494, 0.498, 7.0], [6.042, 3.488, 7.0]]}, "structure_after_dft": {"cell_A": [[12.083, 0.0, 0.0], [-6.042, 10.465, 0.0], [0.0, 0.0, 29.87]], "symbols": ["Se", "In", "Se", "In", "Se", "Se", "In", "Se", "In", "Se", "Se", "In", "Se", "In", "Se", "Se", "In", "Se", "In", "Se", "Se", "In", "Se", "In", "Se", "Se", "In", "Se", "In", "Se", "Se", "In", "Se", "In", "Se", "Se", "In", "Se", "In", "Se", "Se", "In", "Se", "In", "Se", "Mo", "Mo", "Mo", "Mo", "Mo", "Mo", "Mo", "Mo", "Mo", "Mo", "Mo", "Mo", "Mo", "Mo", "Mo", "Mo", "Mo", "Mo", "Mo", "Mo", "Mo", "Mo", "Mo", "Mo", "Mo", "Mo", "Mo", "Mo", "Mo", "Mo", "Mo", "Mo", "Mo", "Mo", "Mo", "Mo", "Mo", "Mo", "Mo", "Mo", "Mo", "Mo", "Mo", "Mo", "Mo", "Mo", "Mo", "Mo", "Mo", "Mo", "Mo", "Mo", "Mo", "Mo", "Mo", "Mo", "Mo", "Mo", "Mo", "Mo", "Mo", "Mo", "Mo"], "positions_A": [[0.062, 3.371, 22.405], [0.277, 5.806, 21.637], [0.678, 6.918, 19.391], [2.301, 5.22, 18.258], [0.801, 4.714, 16.206], [-1.725, 7.034, 22.811], [-1.736, 9.311, 21.447], [-1.684, 9.561, 18.927], [4.141, 9.071, 18.22], [-0.731, 8.76, 14.577], [-3.649, 10.582, 22.755], [-3.772, 12.887, 21.498], [-3.434, 13.19, 18.975], [-1.09, 11.587, 17.094], [-3.876, 11.047, 15.16], [4.28, 3.644, 22.703], [4.39, 5.946, 21.439], [4.559, 6.44, 18.862], [6.821, 4.119, 15.358], [4.172, 3.842, 15.305], [2.392, 6.951, 22.855], [2.298, 9.356, 21.887], [2.334, 10.464, 19.573], [3.864, 9.75, 15.506], [2.894, 6.986, 14.563], [0.153, 10.511, 22.881], [0.242, 12.79, 21.569], [-0.016, 13.35, 19.114], [1.954, 14.597, 17.943], [1.512, 11.361, 15.238], [8.478, 3.319, 22.554], [8.404, 5.733, 21.602], [8.121, 6.487, 19.208], [10.643, 6.712, 17.499], [9.84, 5.151, 14.544], [6.358, 6.938, 22.855], [6.333, 9.327, 21.764], [6.261, 10.228, 19.34], [8.065, 8.891, 17.386], [6.886, 7.658, 14.571], [4.353, 10.627, 22.931], [4.041, 12.344, 20.843], [4.384, 13.979, 18.864], [6.383, 12.548, 17.424], [4.734, 12.371, 15.153], [0.02, 0.023, 13.658], [4.228, 1.587, 13.689], [0.81, 4.495, 13.649], [-2.696, 7.479, 13.551], [8.724, 2.836, 13.686], [5.157, 5.911, 13.633], [1.683, 9.046, 13.606], [4.34, 8.549, 12.949], [-3.452, 10.036, 12.874], [-0.789, 2.485, 12.8], [7.695, 5.415, 12.962], [6.864, 1.089, 12.836], [3.394, 3.913, 12.855], [0.022, 6.893, 12.902], [2.589, 6.478, 12.018], [6.905, 7.973, 12.018], [9.494, 0.498, 12.018], [6.042, 3.488, 12.018], [-0.863, 9.468, 12.018], [1.726, 1.993, 12.018], [-1.726, 4.983, 12.018], [0.863, 4.485, 11.129], [5.179, 5.98, 11.129], [1.726, 8.97, 11.129], [4.316, 1.495, 11.129], [-2.589, 7.475, 11.129], [-6.042, 10.465, 11.129], [8.631, 2.99, 11.129], [-0.863, 2.492, 10.178], [3.452, 3.986, 10.178], [0.0, 6.976, 10.178], [-3.452, 9.966, 10.178], [7.768, 5.482, 10.178], [4.316, 8.471, 10.178], [6.905, 0.997, 10.178], [9.494, 0.498, 9.33], [1.726, 1.993, 9.33], [-1.726, 4.983, 9.33], [6.905, 7.973, 9.33], [6.042, 3.488, 9.33], [2.589, 6.478, 9.33], [-0.863, 9.468, 9.33], [1.726, 8.97, 8.293], [0.0, 0.0, 8.293], [8.631, 2.99, 8.293], [5.179, 5.98, 8.293], [4.316, 1.495, 8.293], [0.863, 4.485, 8.293], [-2.589, 7.475, 8.293], [0.0, 6.976, 7.617], [4.316, 8.471, 7.617], [6.905, 0.997, 7.617], [3.452, 3.986, 7.617], [-3.452, 9.966, 7.617], [-0.863, 2.492, 7.617], [7.768, 5.482, 7.617], [-1.726, 4.983, 6.929], [2.589, 6.478, 6.929], [-0.863, 9.468, 6.929], [1.726, 1.993, 6.929], [6.905, 7.973, 6.929], [9.494, 0.498, 6.929], [6.042, 3.488, 6.929]]}}, {"contact_thickness": "10 planes", "contact_strains": [0.0273, 0.0273], "area_A2": 126.45, "weight": 0.5, "values": {"electron_barrier_eV": 0.171, "hole_barrier_eV": 1.367, "work_function_of_slab_underside_eV": 4.154, "vacuum_level_change_on_adding_sheet_eV": 0.164, "rigid_work_of_separation_J_per_m2": 5.344, "spacing_between_outer_planes_A": 1.3}, "largest_force_eV_per_A": 0.04, "structure_from_learned_potential": {"cell_A": [[12.083, 0.0, 0.0], [-6.042, 10.465, 0.0], [0.0, 0.0, 30.977]], "symbols": ["Se", "In", "Se", "In", "Se", "Se", "In", "Se", "In", "Se", "Se", "In", "Se", "In", "Se", "Se", "In", "Se", "In", "Se", "Se", "In", "Se", "In", "Se", "Se", "In", "Se", "In", "Se", "Se", "In", "Se", "In", "Se", "Se", "In", "Se", "In", "Se", "Se", "In", "Se", "In", "Se", "Mo", "Mo", "Mo", "Mo", "Mo", "Mo", "Mo", "Mo", "Mo", "Mo", "Mo", "Mo", "Mo", "Mo", "Mo", "Mo", "Mo", "Mo", "Mo", "Mo", "Mo", "Mo", "Mo", "Mo", "Mo", "Mo", "Mo", "Mo", "Mo", "Mo", "Mo", "Mo", "Mo", "Mo", "Mo", "Mo", "Mo", "Mo", "Mo", "Mo", "Mo", "Mo", "Mo", "Mo", "Mo", "Mo", "Mo", "Mo", "Mo", "Mo", "Mo", "Mo", "Mo", "Mo", "Mo", "Mo", "Mo", "Mo", "Mo", "Mo", "Mo", "Mo", "Mo", "Mo", "Mo", "Mo", "Mo", "Mo", "Mo", "Mo"], "positions_A": [[6.318, 10.872, 23.902], [6.395, 13.089, 22.416], [6.968, 13.118, 19.907], [8.99, 11.444, 18.454], [6.325, 10.48, 17.184], [4.248, 14.121, 23.449], [4.306, 16.546, 22.345], [4.44, 16.078, 19.89], [8.876, 15.119, 19.179], [4.651, 14.176, 16.022], [2.238, 17.588, 23.642], [2.244, 20.055, 22.79], [2.444, 19.753, 20.27], [4.411, 18.382, 18.382], [1.288, 17.613, 15.698], [10.316, 10.794, 23.924], [10.341, 13.114, 22.696], [10.641, 13.438, 20.21], [12.146, 11.764, 17.958], [10.43, 9.734, 15.574], [8.293, 14.174, 23.962], [8.274, 16.603, 23.013], [8.01, 17.086, 20.574], [9.045, 15.808, 16.467], [8.192, 12.938, 15.579], [6.086, 17.709, 23.976], [6.219, 19.979, 22.629], [5.947, 20.211, 20.121], [8.282, 19.296, 18.705], [6.638, 17.299, 16.202], [14.252, 10.874, 23.701], [14.364, 12.994, 22.047], [14.399, 12.971, 19.468], [16.92, 12.583, 18.278], [14.308, 11.125, 15.961], [12.538, 14.292, 23.523], [12.271, 16.607, 22.281], [11.927, 16.688, 19.727], [14.247, 15.581, 18.072], [12.046, 14.112, 15.589], [10.475, 17.702, 23.956], [10.313, 20.056, 22.846], [10.352, 20.629, 20.374], [12.199, 19.225, 19.193], [10.038, 18.403, 16.176], [-0.04, -0.031, 14.604], [4.394, 1.62, 14.579], [0.774, 4.528, 14.67], [-2.516, 7.492, 14.555], [8.605, 2.974, 14.614], [5.189, 6.032, 14.675], [1.82, 8.853, 14.705], [4.314, 8.513, 13.771], [-3.546, 9.984, 13.827], [-0.854, 2.428, 13.843], [7.801, 5.417, 13.844], [6.913, 0.954, 13.84], [3.442, 4.098, 13.896], [0.017, 6.97, 13.779], [2.589, 6.478, 13.032], [6.905, 7.973, 13.032], [9.494, 0.498, 13.032], [6.042, 3.488, 13.032], [-0.863, 9.468, 13.032], [1.726, 1.993, 13.032], [-1.726, 4.983, 13.032], [0.863, 4.485, 12.137], [5.179, 5.98, 12.137], [1.726, 8.97, 12.137], [4.316, 1.495, 12.137], [-2.589, 7.475, 12.137], [-6.042, 10.465, 12.137], [8.631, 2.99, 12.137], [-0.863, 2.492, 11.187], [3.452, 3.986, 11.187], [0.0, 6.976, 11.187], [-3.452, 9.966, 11.187], [7.768, 5.482, 11.187], [4.316, 8.471, 11.187], [6.905, 0.997, 11.187], [9.494, 0.498, 10.3], [1.726, 1.993, 10.3], [-1.726, 4.983, 10.3], [6.905, 7.973, 10.3], [6.042, 3.488, 10.3], [2.589, 6.478, 10.3], [-0.863, 9.468, 10.3], [1.726, 8.97, 9.384], [0.0, 0.0, 9.384], [8.631, 2.99, 9.384], [5.179, 5.98, 9.384], [4.316, 1.495, 9.384], [0.863, 4.485, 9.384], [-2.589, 7.475, 9.384], [0.0, 6.976, 8.413], [4.316, 8.471, 8.413], [6.905, 0.997, 8.413], [3.452, 3.986, 8.413], [-3.452, 9.966, 8.413], [-0.863, 2.492, 8.413], [7.768, 5.482, 8.413], [-1.726, 4.983, 7.725], [2.589, 6.478, 7.725], [-0.863, 9.468, 7.725], [1.726, 1.993, 7.725], [6.905, 7.973, 7.725], [9.494, 0.498, 7.725], [6.042, 3.488, 7.725], [8.631, 2.99, 7.0], [0.863, 4.485, 7.0], [-2.589, 7.475, 7.0], [12.084, 0.0, 7.0], [5.179, 5.98, 7.0], [1.726, 8.97, 7.0], [4.316, 1.495, 7.0]]}, "structure_after_dft": {"cell_A": [[12.083, 0.0, 0.0], [-6.042, 10.465, 0.0], [0.0, 0.0, 30.977]], "symbols": ["Se", "In", "Se", "In", "Se", "Se", "In", "Se", "In", "Se", "Se", "In", "Se", "In", "Se", "Se", "In", "Se", "In", "Se", "Se", "In", "Se", "In", "Se", "Se", "In", "Se", "In", "Se", "Se", "In", "Se", "In", "Se", "Se", "In", "Se", "In", "Se", "Se", "In", "Se", "In", "Se", "Mo", "Mo", "Mo", "Mo", "Mo", "Mo", "Mo", "Mo", "Mo", "Mo", "Mo", "Mo", "Mo", "Mo", "Mo", "Mo", "Mo", "Mo", "Mo", "Mo", "Mo", "Mo", "Mo", "Mo", "Mo", "Mo", "Mo", "Mo", "Mo", "Mo", "Mo", "Mo", "Mo", "Mo", "Mo", "Mo", "Mo", "Mo", "Mo", "Mo", "Mo", "Mo", "Mo", "Mo", "Mo", "Mo", "Mo", "Mo", "Mo", "Mo", "Mo", "Mo", "Mo", "Mo", "Mo", "Mo", "Mo", "Mo", "Mo", "Mo", "Mo", "Mo", "Mo", "Mo", "Mo", "Mo", "Mo", "Mo", "Mo", "Mo"], "positions_A": [[6.143, 11.487, 23.88], [6.246, 13.707, 22.37], [6.785, 13.361, 19.924], [9.171, 11.648, 18.12], [6.665, 10.464, 17.155], [4.255, 14.805, 23.67], [4.196, 17.172, 22.46], [4.421, 16.735, 20.004], [8.653, 15.096, 19.114], [4.414, 14.76, 15.551], [2.146, 18.16, 23.811], [2.148, 20.643, 22.97], [2.453, 20.432, 20.472], [4.416, 19.15, 18.76], [1.238, 17.715, 15.582], [10.194, 11.421, 24.131], [10.227, 13.667, 22.738], [10.673, 13.88, 20.279], [12.384, 12.263, 18.491], [10.588, 9.701, 15.528], [8.161, 14.837, 23.83], [8.184, 17.216, 22.718], [8.093, 17.381, 20.225], [8.958, 15.883, 16.429], [8.081, 12.938, 15.498], [6.108, 18.252, 23.974], [6.158, 20.654, 22.93], [6.167, 20.632, 20.425], [8.091, 19.654, 18.465], [6.53, 17.363, 16.166], [14.278, 11.41, 23.976], [14.238, 13.662, 22.545], [14.424, 13.554, 20.04], [16.654, 12.706, 18.191], [14.817, 11.1, 15.583], [12.295, 14.908, 23.828], [12.22, 17.133, 22.418], [12.061, 17.084, 19.866], [14.294, 15.897, 18.413], [12.066, 14.007, 15.544], [10.302, 18.318, 23.831], [10.197, 20.681, 22.714], [10.204, 20.869, 20.179], [12.326, 19.605, 19.356], [10.038, 18.39, 16.211], [-0.015, -0.01, 14.599], [4.321, 1.587, 14.522], [0.793, 4.549, 14.575], [-2.507, 7.514, 14.518], [8.538, 2.98, 14.511], [5.179, 5.983, 14.607], [1.799, 8.81, 14.648], [4.302, 8.497, 13.76], [-3.516, 9.965, 13.815], [-0.844, 2.417, 13.813], [7.773, 5.447, 13.826], [6.872, 0.944, 13.836], [3.445, 4.083, 13.88], [0.056, 6.996, 13.706], [2.589, 6.478, 12.989], [6.905, 7.973, 12.989], [9.494, 0.498, 12.989], [6.042, 3.488, 12.989], [-0.863, 9.468, 12.989], [1.726, 1.993, 12.989], [-1.726, 4.983, 12.989], [0.863, 4.485, 12.082], [5.179, 5.98, 12.082], [1.726, 8.97, 12.082], [4.316, 1.495, 12.082], [-2.589, 7.475, 12.082], [-6.042, 10.465, 12.082], [8.631, 2.99, 12.082], [-0.863, 2.492, 11.189], [3.452, 3.986, 11.189], [0.0, 6.976, 11.189], [-3.452, 9.966, 11.189], [7.768, 5.482, 11.189], [4.316, 8.471, 11.189], [6.905, 0.997, 11.189], [9.494, 0.498, 10.233], [1.726, 1.993, 10.233], [-1.726, 4.983, 10.233], [6.905, 7.973, 10.233], [6.042, 3.488, 10.233], [2.589, 6.478, 10.233], [-0.863, 9.468, 10.233], [1.726, 8.97, 9.407], [0.0, 0.0, 9.407], [8.631, 2.99, 9.407], [5.179, 5.98, 9.407], [4.316, 1.495, 9.407], [0.863, 4.485, 9.407], [-2.589, 7.475, 9.407], [0.0, 6.976, 8.362], [4.316, 8.471, 8.362], [6.905, 0.997, 8.362], [3.452, 3.986, 8.362], [-3.452, 9.966, 8.362], [-0.863, 2.492, 8.362], [7.768, 5.482, 8.362], [-1.726, 4.983, 7.691], [2.589, 6.478, 7.691], [-0.863, 9.468, 7.691], [1.726, 1.993, 7.691], [6.905, 7.973, 7.691], [9.494, 0.498, 7.691], [6.042, 3.488, 7.691], [8.631, 2.99, 7.008], [0.863, 4.485, 7.008], [-2.589, 7.475, 7.008], [12.084, 0.0, 7.008], [5.179, 5.98, 7.008], [1.726, 8.97, 7.008], [4.316, 1.495, 7.008]]}}], "notes_on_the_results": {"notes": ["in the first cell, the atoms of the sheet's lowest plane differ in height by 1.7 Å, so the barriers are means over unlike places", "in the second cell, the atoms of the sheet's lowest plane differ in height by 1.7 Å, so the barriers are means over unlike places", "the sheet is polar, so its ionisation energy and affinity are those of the side that faces the contact; on the free sheet's far side the vacuum level differs from that side's by −1.36 eV, in r²SCAN", "in the slab's own method the sheet's conduction edge lies at −0.02 eV from the Fermi level, so with 0.1 eV of smearing electrons enter that band and hold the Fermi level there; the electron barrier uses HSE06's edge with its spin–orbit shift, which lies at +0.13 eV from that one", "a bond in the sheet has changed by over 10%, so the barriers only say where the free sheet's edges would lie"]}, "run_times": ["starting structure from the learned potential PET-MAD, 2 runs (108 to 115 atoms): 96 to 124 s each on 16 vCPUs (AMD EPYC, Intel Xeon).", "r²SCAN+rVV10 relaxation in our DFT code, 2 runs (108 to 115 atoms): 1,613 to 1,961 s each on 60 vCPUs (AMD EPYC).", "r²SCAN+rVV10 single point in our DFT code, 2 runs (108 to 115 atoms): 131 to 155 s each on 60 vCPUs (AMD EPYC).", "r²SCAN+rVV10 single points on the whole and its two parts in our DFT code, 2 runs (108 to 115 atoms): 290 to 660 s each on 60 vCPUs (AMD EPYC, Intel Xeon)."]}